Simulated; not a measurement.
{"film": "amorphous InGaZnO₄ (cooled at 270 K/ps)", "defect": "one H in an oxygen vacancy", "method": "Plane-wave PAW DFT in VASP 6.6.1, with the potentials In_d, Ga_d_GW, Zn, O and H, at 450 eV, in a periodic amorphous cell of about 72 metal atoms, made self-consistent at the one k-point (¼, ¼, ¼). Each run begins with a rough one in PBEsol, which in a charged cell gives a BRMIX warning, as it starts from neutral atoms. Every run is a single point at a structure that r²SCAN relaxed in our DFT code, in a cell that a learned potential had quenched. A defect's structure is a minimum from a search about one site. It needn't be the lowest there, nor its charge the stable one. The cell has one defect for about 100 O, and a uniform background cancels any charge. Its O are matched to the perfect film's by the least movement, which also names any vacant site, and a distance from the defect is from the nearest of that site and its H. r²SCAN and LAK are meta-GGAs, and HSE06 is a screened hybrid. A hyperfine coupling, as ESR or ENDOR sees it, is between the cell's one unpaired electron and a nucleus, with the atoms at rest, scalar relativity and no spin–orbit coupling. It has an isotropic (Fermi contact) part and a dipolar one, and its principal values include both. The core's polarisation is included for O, and left out for the metals. The nuclear g-factors are 5.586 for ¹H, −0.758 for ¹⁷O, 1.231 for ¹¹⁵In, 1.344 for ⁶⁹Ga and 0.350 for ⁶⁷Zn, from PySCF's table. An atom's spin is that within its own sphere, so the atoms' spins add up to less than one, and H's small sphere holds only about 37% of a neutral H atom's. The spread is the share of the atoms over which the spin lies, by the participation ratio of their spins' sizes. The pattern's standard deviation is that in field of all the ESR lines together, resolved splittings included, from the couplings of all the cell's In, Ga and H, taken as those isotopes, over all directions, at a g of 2 and in a much greater field. It isn't one line's width, and where one nucleus gives most of it, ESR may see separate lines. In, Ga and Zn count as bonded to O within 2.65, 2.35 and 2.5 Å, and to H within 2.45, 2.2 and 2.25, and H to O within 1.3.", "film's_making": "The film is modelled by 8 cubic, periodic and stoichiometric cells of 168 atoms, with no surface and no hydrogen of their own. A learned potential cooled each from a melt, at 270 K/ps from 1,900 to 700 K, at no pressure. r²SCAN relaxed the cells to zero pressure, though a cube keeps a shear stress of about 1 GPa, and aged them: it put a vacancy (neutral, and +2) or a proton at each O, or a hydride beside each metal atom, relaxed, undid that and relaxed again, and kept any form that was over 0.04 eV lower with no O–O or metal–metal bond. A wider search can still find lower ones. A sputtered or ALD film isn't made so, and its structure may differ.", "known_errors": "Such a form is almost never the stable one, and many sites have none. Of about 2,100, 99% lay over the mean of the two neighbouring charges in HSE06, and a neutral H atom by 1.7 to 3.2 eV. In eight small radicals in r²SCAN, each element's largest principal values were on average within 3% of those of PySCF with all electrons. In another, whose spin lies in a p orbital of O, r²SCAN's isotropic part there was 50% too large, and HSE06's 4%. At a Zn with spin in its d shell, the core's term that is left out can exceed the isotropic coupling. In six defects' cells in r²SCAN, four k-points moved the largest isotropic coupling by at most 3%, though in three the gap closed, so a larger cell, which wasn't tried, might not hold the electron so. LAK's and HSE06's values are at r²SCAN's structure, and would differ at their own. No second code has repeated a film.", "lab_check": "Against the largest principal values at ten nuclei, of interstitial Zn in ZnSe, H in CaF₂, muonium in MgO and the radicals ZnH, GaO and InO, HSE06's median miss was 5%, with eight within 30%, which passes our bars of 15% and three quarters. r²SCAN's was 5%, and LAK's 6%. But the only Ga and In among them, in GaO and InO, were 46 and 68% too small in HSE06, 30 and 44% in r²SCAN, and 10 and 12% in LAK. We found no measured coupling of a vacancy, or in a film.", "series": "Hyperfine couplings: single H atoms in oxygen vacancies in amorphous InGaZnO₄ (cooled at 270 K/ps)", "cell": {"name": "cell 1, site 118", "atoms_with_no_defect": "In24 Ga24 Zn24 O96", "side_Å": 13.06, "film's_density_g/cm³": 5.75}, "charge": "0", "hydrogen_is": "H on metal", "metals_about_the_vacant_site_in_the_perfect_film": "In2GaZn", "atoms_within_4_Å_of_the_defect_or_described_below,_by_their_numbers_in_this_cell,_xyz_in_Å": "the vacant site: 0.19 0.13 0.09; H 167: 0.00 0.00 0.00; Ga 39: -0.68 0.53 -1.38; Zn 55: 1.98 0.30 0.27; In 9: -0.07 -2.11 0.60; O 109: 1.83 0.31 -1.73; O 110: 1.46 0.91 2.17; O 131: -2.42 0.70 -0.77; O 83: 2.04 -1.61 1.02; O 129: -0.83 -1.21 2.37; O 85: -0.80 -0.79 -2.70; O 144: 0.83 -2.55 -1.32; O 121: -0.62 3.08 -0.12; O 125: -1.94 -2.54 -0.30; O 159: -0.54 1.83 -2.71; O 134: 3.24 1.85 0.47; In 17: 0.76 -0.42 3.55; In 13: -2.56 2.43 0.36; In 10: 1.29 -1.38 -3.05; Ga 37: 2.35 1.97 -2.40; Zn 71: 2.67 -2.67 -0.61; In 21: -1.29 -2.87 -2.38; Ga 45: 2.91 2.06 2.28; In 23: 0.72 2.62 4.73; In 14: 3.66 3.49 6.42", "about_this_form": ["A wider search in r²SCAN has since found a lower form at this site and charge."], "electrons": "one more than O²⁻, OH⁻, H⁻ and H₂ need", "spin's_spread": {"r²SCAN": 0.036, "LAK": 0.035, "HSE06": 0.03}, "atom_with_the_most_spin_in_its_sphere": {"r²SCAN": "In 17", "LAK": "In 17", "HSE06": "In 17"}, "nuclei,_which_are_any_H_and_the_atoms_with_the_most_spin_or_contact_density": [{"nucleus": "¹H of atom 167", "neighbours_(and_how_many_O_each_metal_has)": "Ga at 1.63 Å (3 O), Zn at 2.02 Å (4 O), In at 2.19 Å (5 O); nearest O at 2.54 and 2.63 Å", "spin_in_s,_p_and_d": {"r²SCAN": "0.002 0.000 0.000", "LAK": "0.002 0.000 0.000", "HSE06": "0.002 0.000 0.000"}, "isotropic_coupling_MHz": {"r²SCAN": 8.5, "LAK": 7.2, "HSE06": 6.5}, "principal_values_MHz": {"r²SCAN": [7.3, 7.8, 10.4], "LAK": [6.0, 6.5, 9.0], "HSE06": [5.2, 5.8, 8.4]}}, {"nucleus": "¹¹⁵In of atom 17", "neighbours": "O at 2.04, 2.13 and 2.26 Å; nearest metal Ga at 3.26 Å", "from_the_defect_Å": 3.55, "in_the_perfect_film": "O at 2.10, 2.13, 2.14, 2.15 and 2.17 Å; nearest metal In at 3.19 Å", "moved_from_there_Å": 2.54, "spin_in_s,_p_and_d": {"r²SCAN": "0.147 0.089 0.004", "LAK": "0.156 0.093 0.000", "HSE06": "0.172 0.086 0.007"}, "isotropic_coupling_MHz": {"r²SCAN": 4641, "LAK": 4777, "HSE06": 4895}, "principal_values_MHz": {"r²SCAN": [4548, 4551, 4823], "LAK": [4679, 4685, 4968], "HSE06": [4797, 4800, 5087]}}, {"nucleus": "¹⁷O of atom 110", "neighbours_(and_how_many_O_each_metal_has)": "Ga at 1.86 Å (4 O), In at 2.04 Å (3 O), Zn at 2.06 Å (4 O)", "from_the_defect_Å": 2.55, "in_the_perfect_film": "Ga at 1.86 Å (4 O), In at 2.10 Å (5 O), In at 2.15 Å (5 O)", "moved_from_there_Å": 0.69, "spin_in_s,_p_and_d": {"r²SCAN": "0.005 0.091 0.000", "LAK": "0.005 0.089 0.000", "HSE06": "0.006 0.090 0.000"}, "isotropic_coupling_MHz": {"r²SCAN": -43.1, "LAK": -47.3, "HSE06": -44.1}, "principal_values_MHz": {"r²SCAN": [-25.0, -25.6, -78.8], "LAK": [-30.8, -31.1, -79.9], "HSE06": [-25.9, -26.5, -79.9]}}, {"nucleus": "¹⁷O of atom 129", "neighbours_(and_how_many_O_each_metal_has)": "Ga at 1.86 Å (4 O), In at 2.12 Å (5 O), In at 2.13 Å (3 O)", "from_the_defect_Å": 2.79, "in_the_perfect_film": "Ga at 1.82 Å (4 O), In at 2.15 Å (5 O), In at 2.18 Å (6 O)", "moved_from_there_Å": 0.44, "spin_in_s,_p_and_d": {"r²SCAN": "0.004 0.049 0.000", "LAK": "0.004 0.051 0.000", "HSE06": "0.005 0.049 0.000"}, "isotropic_coupling_MHz": {"r²SCAN": -35.4, "LAK": -37.5, "HSE06": -36.9}, "principal_values_MHz": {"r²SCAN": [-25.3, -25.8, -55.2], "LAK": [-27.8, -28.2, -56.4], "HSE06": [-26.5, -27.0, -57.3]}}, {"nucleus": "¹¹⁵In of atom 23", "neighbours": "O at 2.03, 2.13, 2.14, 2.14 and 2.59 Å; nearest metal In at 3.15 Å", "from_the_defect_Å": 5.29, "in_the_perfect_film": "O at 2.05, 2.11, 2.11, 2.15 and 2.24 Å; nearest metal Ga at 3.01 Å", "moved_from_there_Å": 0.38, "spin_in_s,_p_and_d": {"r²SCAN": "0.010 0.013 0.008", "LAK": "0.008 0.012 0.008", "HSE06": "0.011 0.013 0.008"}, "isotropic_coupling_MHz": {"r²SCAN": 281, "LAK": 223, "HSE06": 301}, "principal_values_MHz": {"r²SCAN": [261, 265, 316], "LAK": [202, 205, 261], "HSE06": [280, 284, 339]}}, {"nucleus": "⁶⁷Zn of atom 55", "neighbours": "O at 2.01, 2.01, 2.06 and 2.06 Å; H at 2.02 Å; nearest metal Ga at 2.83 Å", "from_the_defect_Å": 1.8, "in_the_perfect_film": "O at 1.96, 1.96, 2.00 and 2.02 Å; nearest metal Zn at 2.99 Å", "moved_from_there_Å": 0.38, "spin_in_s,_p_and_d": {"r²SCAN": "0.001 0.001 0.005", "LAK": "0.002 0.001 0.004", "HSE06": "0.001 0.001 0.003"}, "isotropic_coupling_MHz": {"r²SCAN": 6.2, "LAK": 6.8, "HSE06": 5.3}, "principal_values_MHz": {"r²SCAN": [4.8, 5.9, 8.0], "LAK": [5.4, 6.4, 8.5], "HSE06": [4.3, 4.9, 6.7]}}, {"nucleus": "¹¹⁵In of atom 14", "neighbours": "O at 2.09, 2.09, 2.11, 2.18 and 2.24 Å; nearest metal In at 3.10 Å", "from_the_defect_Å": 7.96, "in_the_perfect_film": "O at 2.10, 2.13, 2.16, 2.19 and 2.20 Å; nearest metal In at 3.15 Å", "moved_from_there_Å": 0.19, "spin_in_s,_p_and_d": {"r²SCAN": "0.001 0.002 0.001", "LAK": "0.001 0.002 0.001", "HSE06": "0.001 0.002 0.000"}, "isotropic_coupling_MHz": {"r²SCAN": 39.8, "LAK": 36.6, "HSE06": 38.8}, "principal_values_MHz": {"r²SCAN": [37.7, 37.8, 44.0], "LAK": [34.3, 34.4, 41.0], "HSE06": [36.7, 36.9, 42.9]}}], "ESR_pattern's_standard_deviation_mT": {"whole": {"r²SCAN": 477.3, "LAK": 491.0, "HSE06": 503.4}, "without_the_nucleus_that_adds_most": {"r²SCAN": 29.5, "LAK": 23.5, "HSE06": 31.5}}, "run_times": ["r²SCAN single point with spin, and hyperfine couplings, in VASP (168 atoms): 2,182 s on 16 vCPUs (AMD EPYC).", "LAK single point with spin, and hyperfine couplings, in VASP (168 atoms): 2,801 s on 16 vCPUs (Intel Xeon).", "HSE06 single point with spin, and hyperfine couplings, in VASP (168 atoms): 4,059 s on 32 vCPUs (AMD EPYC)."]}